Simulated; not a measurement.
{"formula": "RaFe2Se4", "space_group": "I4/m", "property": "lattice thermal conductivity", "of": {"temperature_K": 600}, "method": {"name": "the phonons' Boltzmann equation with three-phonon, four-phonon and isotope scattering but none by spins, and wave-like tunnelling between branches, on forces from r²SCAN+rVV10", "program": "The DFT code, phono3py 4.13 and FourPhonon 1.3, with our own scripts for the force constants"}, "notes": ["The crystal is taken as perfectly ordered, and any mixing of its elements on one kind of site, as in a solid solution, would usually lower the conductivity, and greatly if their masses differ widely.", "The conductivity is a mean over directions, for the perfect lattice as it is at 0 K, whether or not that survives to this temperature.", "The force constants were fitted to the forces in 148 randomly displaced supercells, with Born charges found by perturbation theory with PBEsol+U, on the crystal as relaxed in that, with a U of 3.5 eV on Fe.", "The forces are those of the antiferromagnetic state that was calculated, at 0 K. Heat that the spins carry is left out, and so is their scattering of phonons. That scattering would lower the lattice's part, above all where the spins are disordered. In our test at 300 K, MnF₂, MnO and MnTe, and NiO and Fe₂O₃ with a U, came out at 0.7 to 1.4 times their measured conductivities, but Cr₂O₃ at 3.4 times.", "The strongest bonds set the cubic forces' share, which says little of a loosely held atom.", "The carriers' medians are weighted by the heat that each mode carries, and that of the free path needn't be the product of the other two. These medians follow whichever modes still carry the heat, so more scattering can raise them.", "The carriers' speed along a direction is only its part that way, and the figures that name no direction are of the mean.", "Branches are counted from the lowest at each wavevector.", "The phonons' mesh has 1,782 wavevectors, and a listed mode's share of the heat is that of all its equivalent wavevectors together. The modes nearest Γ also stand for the longer waves that the mesh misses, so their shares, and those of the lowest frequencies, depend on the mesh. The four-phonon rates are sampled at random, so the lifetime and share of a mode that is scattered mostly that way can be far off.", "Tunnelling between branches is in the conductivity, and is left out of the shares of the heat and of the medians.", "The heat capacity and the diffusivity too are the vibrations' alone.", "Ra is taken as one isotope, and the defects that radioactive decay leaves in a real crystal, which lower its conductivity, are left out.", "Wavevectors q are in the reciprocal axes of the conventional cell. After ≡ comes the shortest equivalent one.", "The vibrations are calculated without spin–orbit coupling, which can shift them with such heavy atoms.", "The remaining notes are on the crystal's structure and ground state.", "Nearly all the compounds of Ra from which the hull is built are copies of like elements' compounds, so a missing competing phase is likelier than usual.", "Without a U, the gap in r²SCAN+rVV10 of a compound with moments on an open d shell can be several times too narrow.", "r²SCAN+rVV10 can choose the wrong magnetic order, or give one to a crystal that really has none."], "caution": "Some of these results are doubtful; see the notes after them.", "structure": {"cell": {"a": 8.109, "c": 5.511}, "sites": [["Ra", "2a", 0, 0, 0], ["Fe", "4d", 0, 0.5, 0.25], ["Se", "8h", 0.2029, 0.383, 0]], "relaxed_in": "r²SCAN+rVV10", "starting_structure": "a calculated one, made by putting other elements into a structure from the Materials Project or the Crystallography Open Database, with its cell estimated from like compounds, by learned potentials and a fit to DFT's volumes"}, "values": {"conductivity_W_per_m_K": 0.67, "conductivity_by_axis_W_per_m_K": {"a": 0.41, "b": 0.41, "c": 1.2}, "isotopically_pure_conductivity_W_per_m_K": 0.67, "conductivity_in_100_nm_grains_W_per_m_K": 0.61, "conductivity_by_axis_within_one_100_nm_grain_W_per_m_K": {"a": 0.34, "b": 0.34, "c": 1.1}, "frequency_below_which_heat_is_carried_in_100_nm_grains_cm-1": {"50%": 85, "90%": 271}, "percent_of_heat_by_the_lowest_three_branches_in_100_nm_grains": 34, "lattice_thermal_diffusivity_mm2_per_s": 0.42, "isochoric_heat_capacity_MJ_per_m3_K": 1.58, "heat_carriers": {"median_free_path_nm": 2.2, "median_speed_km_per_s": 1.6, "median_lifetime_ps": 1.4, "percent_of_heat_capacity_that_carries_half_the_heat": 5.1}, "heat_carriers_along_the_best_direction": {"median_speed_km_per_s": 1.4, "median_lifetime_ps": 1.2, "percent_of_heat_capacity_that_carries_half_the_heat": 6.8}, "heat_carriers_along_the_worst_direction": {"median_speed_km_per_s": 1.5, "median_lifetime_ps": 4.7, "percent_of_heat_capacity_that_carries_half_the_heat": 0.24}, "frequency_below_which_heat_is_carried_cm-1": {"50%": 73, "90%": 264}, "percent_of_heat_by_frequency_cm-1": {"0 to 50": 42, "50 to 100": 20, "100 to 150": 18, "150 to 200": 7, "200 to 250": 2, "250 to 300": 9, "over 300": 2}, "percent_of_heat_by_branch": {"1": 9, "2": 19, "3": 12, "4": 5, "5": 3, "6": 4, "7 to 21": 49}, "modes_that_carry_the_most_heat": [{"branch": 2, "at": "q = (1/9, 0, 0)", "equivalent_wavevectors": 4, "frequency_cm-1": 8, "speed_km_per_s": 2.6, "lifetime_ps": 55, "percent_of_heat": 5.9}, {"branch": 3, "at": "q = (1/9, 0, 0)", "equivalent_wavevectors": 4, "frequency_cm-1": 14, "speed_km_per_s": 3.2, "lifetime_ps": 18, "percent_of_heat": 2.8}, {"branch": 3, "at": "q = (1/9, 1/9, 0)", "equivalent_wavevectors": 4, "frequency_cm-1": 21, "speed_km_per_s": 3.2, "lifetime_ps": 12, "percent_of_heat": 1.6}, {"branch": 2, "at": "q = (1/9, 0, 1/11)", "equivalent_wavevectors": 8, "frequency_cm-1": 14, "speed_km_per_s": 2.0, "lifetime_ps": 13, "percent_of_heat": 1.6}, {"branch": 2, "at": "q = (2/9, 0, 0)", "equivalent_wavevectors": 4, "frequency_cm-1": 16, "speed_km_per_s": 2.5, "lifetime_ps": 20, "percent_of_heat": 1.5}, {"branch": 1, "at": "q = (1/9, 0, 1/11)", "equivalent_wavevectors": 8, "frequency_cm-1": 12, "speed_km_per_s": 1.9, "lifetime_ps": 12, "percent_of_heat": 1.4}, {"branch": 2, "at": "q = (1/9, 1/9, 1/11)", "equivalent_wavevectors": 8, "frequency_cm-1": 17, "speed_km_per_s": 1.8, "lifetime_ps": 14, "percent_of_heat": 1.2}, {"branch": 1, "at": "q = (1/9, 1/9, 0)", "equivalent_wavevectors": 4, "frequency_cm-1": 9, "speed_km_per_s": 2.2, "lifetime_ps": 16, "percent_of_heat": 1.1}], "heat_capacity_weighted_anharmonic_linewidth_percent_of_frequency": 7.6, "that_linewidth_without_four_phonon_scattering_percent": 4.2, "cubic_forces_at_classical_thermal_displacements_percent_of_harmonic": 28, "four_phonon_percent_of_heat_carrying_phonons_scattering": 29, "tunnelling_percent_of_conductivity": 16}, "ground_state": {"method": "r²SCAN+rVV10", "program": "dft", "energy_above_hull_meV_per_atom": 0, "magnetic_order": "antiferromagnetic"}, "notes_on_the_results": {"notes": ["The conductivity would be 43% higher without four-phonon scattering, and 1% lower in the relaxation-time approximation.", "Our own correction for the longest sound waves, which phono3py's mesh samples poorly, gives 6% of the conductivity.", "The grains' walls are taken to scatter every phonon. The conductivity in grains includes 0.11 W/(m K) of tunnelling, which was calculated again with the walls' scattering added to the modes' widths. The values by axis within one grain include tunnelling.", "Tunnelling isn't calculated again for the mean values without four-phonon scattering and with one isotope of each element, but is held at 0.11 W/(m K).", "By the fitted force constants, the lowest optical mode at Γ is 31 cm⁻¹, moving the atoms mostly along c, with 65% of its kinetic energy on Ra and 25% on Se; and the lowest mode of the waves that double the cell, at the zone-boundary point q = (0, 0, 1) ≡ (1, 0, 0), is 24 cm⁻¹, moving the atoms mostly along c, with 100% of its kinetic energy on Ra. Under 40 cm⁻¹ the fit can be off by tens of cm⁻¹, and can hide a weak instability. A mode can be low because its atoms are heavy, so these shares needn't show which atom is held most loosely.", "At 600 K its phonons are strongly damped. Heat then also shifts their frequencies, which is left out, and can change the value by a third or more.", "A separate calculation of its harmonic spectrum, by frozen waves, found no imaginary mode at its own wavevectors."], "on_the_method": {"known_error": "In our test of r²SCAN near 300 K on 7 crystals with such strongly damped phonons, it was typically a factor of 1.4 from the measured value, and mostly too low. None of those was a metal or a magnet, or held hydrogen."}}, "run_times": {"this_property": ["Drawing of randomly displaced supercells: 1 s on 4 vCPUs (AMD EPYC).", "r²SCAN+rVV10 single point, 152 runs (spin-polarised): from 45 s (21 atoms, 12 k-points) to 5.5 min (35 atoms, 12 k-points) on 16 vCPUs, summing to 6.0 h.", "PBEsol+U single point, 2 runs (7 atoms, spin-polarised): 18 s (45 k-points) and 57 s (256 k-points) on 4 vCPUs (Intel Xeon).", "PBEsol+U relaxation (7 atoms, 45 k-points, spin-polarised, 6 steps): 70 s on 4 vCPUs (Intel Xeon).", "PBEsol+U single point with band energies, 2 runs (7 atoms, 256 k-points, spin-polarised): 82 s (bands at 29 k-points) and 2.1 min (bands at 107 k-points) on 4 vCPUs (Intel Xeon).", "PBEsol+U DFPT permittivity and Born charges with their ground state (7 atoms, 160 k-points, 640-point k-mesh for the field's response in a reduced basis, 1,024-point k-mesh for the sum of the electric susceptibility, spin-polarised): 7.0 min on 16 vCPUs (Intel Xeon).", "phono3py and FourPhonon, phonon Boltzmann transport with three-phonon scattering and randomly sampled four-phonon processes, after a fit of force constants to given forces (7 atoms, 1,782 three-phonon q-points): 4.4 min on 16 vCPUs (AMD EPYC).", "Together these used 99 vCPU-hours."]}}